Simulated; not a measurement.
{"formula": "Li2CeO3", "space_group": "Cmmm", "property": "band gap", "method": {"name": "HSE06, without phonons or spin–orbit coupling, but for the values that name the coupling", "program": "dft", "known_error": "In our three tests on gaps that end in an empty f level, HSE06 without spin–orbit coupling lay 0 to 1.1 eV above the measured optical gap."}, "notes": ["HSE06's band edges were sought on its k-mesh, at points where the ground state's bands lie at or near their edges, and where its own levels pointed to a narrower gap. So a place that symmetry doesn't fix is usually taken from those bands, and is only rough.", "The change that spin–orbit coupling makes to the gap is from HSE06 made self-consistent with it.", "Coordinates of k are in the reciprocal axes of the conventional cell."], "caution": "The crystal's structure or ground state is in some doubt; see the notes after the results.", "values": {"band_gap_eV": 4.35, "gap_type": "indirect", "valence_top_at": "Γ", "conduction_bottom_at": "zone-boundary point k = (0.5, 0.5, 0.5)", "least_direct_gap_eV": 4.45, "least_direct_gap_at": "near k = (0.49, 0, 0.5)", "band_gap_with_spin_orbit_eV": 4.17, "valence_top_with_spin_orbit_at": "zone-boundary point k = (0, 0, 0.5)", "least_direct_gap_with_spin_orbit_eV": 4.3}, "structure": {"cell": {"a": 4.483, "b": 9.512, "c": 3.537}, "sites": [["Li", "4i", 0, 0.1558, 0], ["Ce", "2c", 0.5, 0, 0.5], ["O", "2d", 0, 0, 0.5], ["O", "4i", 0, 0.3549, 0]], "relaxed_in": "r²SCAN", "starting_structure": "a calculated one from the Materials Project"}, "ground_state": {"method": "r²SCAN", "program": "dft", "energy_above_hull_meV_per_atom": 35, "band_gap_eV": 2.65, "magnetic_order": "none"}, "notes_on_the_results": {"notes": ["The remaining notes are on the crystal's structure and ground state.", "Learned potentials relaxed some other structures of this formula and put them higher, and DFT didn't calculate them, so one may still be lower."]}, "run_times": {"this_property": ["HSE06 single point with band energies (6 atoms, 175 k-points, bands at 8 k-points): 26 s on 16 vCPUs (AMD EPYC).", "r²SCAN+SOC single point with band energies (6 atoms, 80 k-points, with a search for the band edges over many further k-points): 6 s on 16 vCPUs (Intel Xeon).", "HSE06+SOC single point with band energies, 2 runs (6 atoms, 175 k-points): 2.4 min (bands at 2 k-points) and 3.1 min (bands at 4 k-points) on 16 vCPUs (Intel Xeon).", "Together these used 95 vCPU-minutes."]}}